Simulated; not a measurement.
{"formula": "La2NiSn3", "space_group": "Pmm2", "property": "orbital make-up of the electronic states", "method": {"name": "r²SCAN, with Löwdin's projections of the states", "program": "our DFT code", "known_error": "In our tests on 61 crystals, our DFT code and VASP agreed within 0.05 eV on a centre and 1 point on a share nine times in ten, but another choice of orbitals often changes a share by 10 to 60% of itself, and typically moves a centre by 0.1 eV, or by 0.3 for an early metal's d and 0.7 for a metal's p."}, "notes": ["Our DFT code projects the states on free atoms' orbitals, made orthogonal by Löwdin's method, and our own script averages over energy, so counts and shares are approximate.", "A shell's centre is the mean energy of the middle 80% of its filled states, over all its element's atoms, and its marks are the means around their 10% and 90% points. Its count includes its share of the bonds, so a formally empty shell has one too.", "Energies are from the Fermi level, and states are counted down to −12 eV, or −17 for La 5d, Sn 5s and Sn 5p. A shell may have gaps between its marks, so its centre is a mean and needn't be a level. Weight in a distant band can pull a mark far out, and the centre too.", "Densities of states are of both spins, and are converged to about 5%, except beside narrow peaks and in dips. Those at the Fermi level are averaged over about 0.1 eV, so beside a steep edge they take in its tail.", "The rest of the states lies in shells that aren't named, such as most elements' outer s, or in no orbital, as between the atoms. Most metals' empty p shells aren't projected on, so their neighbours' counts and shares take in part of that weight.", "The d shell of La is wide enough to take in part of the neighbours' states, so its weight in the filled states and at the Fermi level can be too high.", "The f shell of La is empty in the free atom, so its count is mixed in from other states, and its weight in the filled states and at the Fermi level depends much on the projection.", "These states are calculated without spin–orbit coupling, which would split Sn 5p."], "structure": {"cell": {"a": 4.483, "b": 4.618, "c": 7.866}, "sites": [["La", "1a", 0, 0, 0], ["La", "1b", 0, 0.5, 0.483], ["Ni", "1c", 0.5, 0, 0.2919], ["Sn", "1c", 0.5, 0, 0.6079], ["Sn", "1d", 0.5, 0.5, 0.1784], ["Sn", "1d", 0.5, 0.5, 0.8184]], "relaxed_in": "r²SCAN", "starting_structure": "a calculated one from the Alexandria database"}, "values": {"filled_shells": {"La 5d": {"electrons_per_atom": 2.1, "centre_eV": -2.13, "lower_mark_eV": -6.7, "upper_mark_eV": -0.4}, "La 4f": {"electrons_per_atom": 0.2, "centre_eV": -1.5, "lower_mark_eV": -4.3, "upper_mark_eV": -0.3}, "Ni 3d": {"electrons_per_atom": 9.0, "centre_eV": -1.65, "lower_mark_eV": -2.6, "upper_mark_eV": -0.9}, "Sn 5s": {"electrons_per_atom": 1.3, "centre_eV": -7.84, "lower_mark_eV": -9.6, "upper_mark_eV": -4.2}, "Sn 5p": {"electrons_per_atom": 2.8, "centre_eV": -2.68, "lower_mark_eV": -6.0, "upper_mark_eV": -0.9}}, "states_at_the_fermi_level_per_eV_per_atom": 0.44, "mean_states_per_eV_per_atom_in_ranges_from_the_fermi_level": {"−1.5 to 0 eV": 0.88, "−0.3 to 0 eV": 0.34, "0 to 0.3 eV": 0.62, "0 to 1.5 eV": 0.74}, "shares_at_the_fermi_level_percent": {"La 5d": 56, "Sn 5p": 15, "Ni 3d": 12, "La 4f": 4, "Sn 5s": 2, "the rest": 10}, "states_at_the_fermi_level_per_eV_per_atom_of_its_element": {"La 5d": 0.75, "La 4f": 0.054, "Ni 3d": 0.33, "Sn 5s": 0.014, "Sn 5p": 0.14}}, "ground_state": {"method": "r²SCAN", "program": "our DFT code", "energy_above_hull_meV_per_atom": 82, "magnetic_order": "none"}, "notes_on_the_results": {"notes": ["Within 1.5 eV of the Fermi level the density of states, per eV and atom and averaged over about 0.1 eV, is highest (1.74) at the lower end of that range. Within 1.5 eV of the Fermi level it is lowest (0.26) at +0.60 eV."]}, "run_times": {"this_property": ["Our DFT code, r²SCAN single point with density of states (6 atoms, 320 k-points, 1,890-point k-mesh for the density of states): 81 s on 16 vCPUs (Intel Xeon)."]}}